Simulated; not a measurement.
{"formula": "TiV3", "space_group": "Fm-3m", "property": "magnetic ordering temperature, exchange couplings and magnons", "method": {"name": "r²SCAN linear response, with a classical Monte Carlo", "program": "The DFT code and UppASD 6.0.2"}, "notes": ["The spins are turned slightly, with all the electrons free to relax, and the energy is mapped on E = −Σ J e·e over pairs of unit vectors, so a positive J favours parallel spins.", "The model leaves out anisotropy, which can hold a collinear order against a small gain.", "The Curie–Weiss temperature is much rougher than an ordering temperature, and can have the wrong sign where couplings compete.", "A coupling's neighbours are the number of such pairs that an atom of its first site has, on average.", "An element's sites are numbered as they come in the structure.", "The remaining notes are on the crystal's structure and ground state.", "r²SCAN can give a metal moments that are too large, or that the real one lacks, and can choose the wrong order.", "r²SCAN's large moments on V made several metals' volumes over 5% too large in our tests."], "caution": "The crystal's structure or ground state is in some doubt; see the notes after the results.", "values": {"curie_temperature_K": null, "mean_field_temperature_K": null, "curie_weiss_temperature_K": -730, "model_keeps_the_order": false, "magnon_bandwidth_meV": null, "mean_spins_with_what_they_induce_μB": {"V1": 0.91, "V2": 2.44}, "chief_couplings": [{"pair": "V1–V2", "distance_Å": 2.68, "neighbours": 8, "spins": "half opposed", "J_meV": -32.8}, {"pair": "V1–V2", "distance_Å": 6.76, "neighbours": 24, "spins": "half opposed", "J_meV": -2.9}, {"pair": "V2–V2", "distance_Å": 3.1, "neighbours": 6, "spins": "opposed", "J_meV": -47.6}, {"pair": "V2–V2", "distance_Å": 4.38, "neighbours": 6, "spins": "parallel", "J_meV": 10.3}, {"pair": "V2–V2", "distance_Å": 4.38, "neighbours": 6, "spins": "parallel", "J_meV": 4.7}, {"pair": "V2–V2", "distance_Å": 5.37, "neighbours": 4, "spins": "opposed", "J_meV": 8.8}, {"pair": "V2–V2", "distance_Å": 5.37, "neighbours": 4, "spins": "opposed", "J_meV": 4.5}, {"pair": "V2–V2", "distance_Å": 6.2, "neighbours": 3, "spins": "parallel", "J_meV": -5.8}, {"pair": "V2–V2", "distance_Å": 6.2, "neighbours": 3, "spins": "parallel", "J_meV": 0.4}, {"pair": "V1–V1", "distance_Å": 4.38, "neighbours": 12, "spins": "parallel", "J_meV": 4.7}]}, "structure": {"cell": {"a": 6.2}, "sites": [["Ti", "4a", 0, 0, 0], ["V", "4b", 0.5, 0.5, 0.5], ["V", "8c", 0.25, 0.25, 0.25]], "relaxed_in": "r²SCAN", "starting_structure": "a calculated one from the Alexandria database"}, "ground_state": {"method": "r²SCAN", "program": "dft", "energy_above_hull_meV_per_atom": null, "magnetic_order": "ferrimagnetic", "kind_of_order_is_decided_in_this_method": false}, "notes_on_the_results": {"notes": ["In this calculation it is a metal. The spins of V1 are given the atoms' own moments, by Hirshfeld's partitioning, since the DFT code's figure for the moment that turns with each is much smaller, or of the other sign. The magnons depend on that choice, and are rough.", "All of one atom's couplings add up to: V1 +25.5, V2 +258 meV. In such a sum each counts as positive where it favours this order. The model fades them out between 12 and 24 Å, and each sum is of the faded ones, though the chief couplings are given whole. Pairs that the crystal's symmetry relates have different couplings in this order, which no Heisenberg model on a rigid lattice would give. The couplings are therefore averaged, and then add up to: V1 +61.1, V2 +276 meV. In the model, parallel spins lie 224 meV per spin above this order, with the structure held.", "Cooled in UppASD, the model ends in a spiral or canted state, 19 meV per spin below this order. That gain is 15.8% of the cooled state's energy. In that state the V1–V2 pairs at 2.68 Å that are parallel in this order have a mean cosine of −0.39, and the V2–V2 pairs at 3.10 Å that are opposed in this order have a mean cosine of −0.66. That is for the averaged couplings. With those that were calculated, a small turn lowers this order's energy markedly, so a canted state or another order may lie lower.", "In a classical Monte Carlo (UppASD) the cooled state orders at 473 K, against 1070 K in mean field. Since that state isn't the collinear order that was calculated, neither of its temperatures is given as a value. Couplings from small turns may not hold so far from the calculated order, so they suggest only that turning some spins would lower it. Pairs with the small moments of V1 carry 45% of the couplings. Such moments change their size as they turn, which the model leaves out, so the temperatures are rough. In a ferrimagnet the Curie–Weiss temperature describes only the susceptibility far above the transition, and says little about the transition itself.", "The response is on a k-mesh of 1,331 points, with a smearing of 0.1 eV.", "A metal's distant couplings converge slowly. In our test on 142 metals of up to 16 atoms, by the force theorem, a k-mesh 1.5 times as fine, with the couplings faded out by 36 Å, changed the mean-field temperature by a median 1%. It changed those stiffnesses and magnon speeds that we would give as values by a median 3%, and one in ten by over 14%, and it reversed the order's stability against small turns in 9 of the metals.", "The remaining notes are on the crystal's structure and ground state.", "The energy above the hull isn't given, since it didn't pass our checks.", "The magnetic order is undecided, since most of the net moment is that of V spins, alone or in chains or layers, on which the other spins' couplings largely cancel, and no order was obtained that differs only in that these alternate."]}, "run_times": {"this_property": ["r²SCAN single point (4 atoms, 6×6×6 k-mesh, spin-polarised, light settings): 5 s on 4 vCPUs (Intel Xeon).", "r²SCAN single point with exchange couplings (4 atoms, 11×11×11 k-mesh, spin-polarised): 11 min on 8 vCPUs (Intel Xeon).", "UppASD, classical Heisenberg Monte Carlo temperature scan with the model's ground state (3 spins and 4,317 couplings per cell, supercells of some thousands of spins): 13 min on 4 vCPUs (AMD EPYC).", "Together these used 2.4 vCPU-hours."]}}